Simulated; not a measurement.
{"material": "K(110) on TiSi-ended Ti₅Si₃(0001) (Mn₅Si₃ structure)", "family": "metal films on silicides and a germanide", "design": {"metal": "K(110)", "substrate": "Ti5Si3(0001):TiSi"}, "interface": "K(110) on TiSi-ended Ti₅Si₃(0001) (Mn₅Si₃ structure)", "metal_structure": "bcc", "model": "A clean film on a clean face, at 0 K. It is strained to a common cell with at least six of its atoms to a layer, and never to a smaller one or a multiple of that, even where the two lattices match, so it usually meets the face at many different sites. The work of adhesion is the work to part them, or twice the metal's surface energy if that is less. The contact angle follows from it by the Young–Dupré equation.", "method": "r²SCAN+rVV10 with PAW at 450 eV, in the DFT code. The learned potential PET-MAD searched for the face's reconstruction and the film's placing, and DFT relaxed the lowest that it found, with the ceramic's lower half held and the film's outer layers rigid. There is no dipole correction. Each material's crystal and surface energy, and an insulator's band edges, were calculated once beforehand, and aren't among this design's timed runs.", "check_against_measurements": {"summary": "No measurement of wetting was found for these crystals, so the values are unchecked. On insulating oxides and halides, the same method's changes were 0.73 J/m² off, against 0.84 for predicting none.", "properties": {}}, "warnings": ["This face's ending names its highest atoms, or an ionic crystal's highest cation, which needn't make up its whole outer plane."], "caution": "Some of these results are doubtful; see the notes after them.", "work_of_adhesion_J_per_m2": 0.26, "work_to_part_J_per_m2": 0.92, "work_to_part_before_sides_relax_J_per_m2": 0.98, "work_to_part_by_PET_MAD_J_per_m2": 0.78, "given_back_as_sides_relax_J_per_m2": {"film": 0.04, "ceramic": 0.02}, "contact_angle_degrees": 0, "metal_surface_energy_J_per_m2": 0.13, "ceramic_surface_energy_mean_of_both_faces_J_per_m2": 2.35, "first_layer_above_highest_ceramic_atom_angstrom": 2.65, "first_layer_to_nearest_ceramic_atom": {"K–Ti": {"least_angstrom": 3.47, "mean_angstrom": 3.65, "film_atoms": 7, "film_atoms_near_the_least": 7, "near_means_within_angstrom": 0.35}, "K–Si": {"least_angstrom": 3.24, "mean_angstrom": 3.5, "film_atoms": 7, "film_atoms_near_the_least": 5, "near_means_within_angstrom": 0.35}}, "in_the_top_angstrom_of_a_cell_of_the_bare_face": "3 Si and 3 Ti", "area_angstrom2": 143.5, "film_principal_strains": [0.0406, -0.0088], "angle_as_laid_between_film_shortest_in_plane_bond_and_face_shortest_repeat_degrees": 23.4, "k_mesh": [4, 2, 1], "crystals": ["Ti₅Si₃ is indexed in P63/mcm, with a = 7.432 Å, c = 5.100 Å, as DFT relaxed it. It started from the Crystallography Open Database's entry 1541130, which PET-MAD relaxed first."], "structure_relaxed_by_PET_MAD": {"cell_angstrom": [[-3.716, -6.436, 0.0], [14.864, -12.872, 0.0], [0.0, 0.0, 34.018]], "elements": ["Ti", "Ti", "Ti", "Ti", "Ti", "Ti", "Ti", "Ti", "Ti", "Si", "Si", "Si", "Si", "Si", "Si", "Si", "Si", "Si", "Ti", "Ti", "Ti", "Ti", "Ti", "Ti", "Ti", "Ti", "Ti", "Ti", "Ti", "Ti", "Ti", "Ti", "Ti", "Si", "Si", "Si", "Si", "Si", "Si", "Si", "Si", "Si", "Ti", "Ti", "Ti", "Ti", "Ti", "Ti", "Ti", "Ti", "Ti", "Ti", "Ti", "Ti", "Ti", "Ti", "Ti", "Si", "Si", "Si", "Si", "Si", "Si", "Si", "Si", "Si", "Ti", "Ti", "Ti", "Ti", "Ti", "Ti", "Ti", "Ti", "Ti", "Ti", "Ti", "Ti", "Ti", "Ti", "Ti", "Si", "Si", "Si", "Si", "Si", "Si", "Si", "Si", "Si", "Ti", "Ti", "Ti", "Ti", "Ti", "Ti", "K", "K", "K", "K", "K", "K", "K", "K", "K", "K", "K", "K", "K", "K", "K", "K", "K", "K", "K", "K", "K", "K", "K", "K", "K", "K", "K", "K"], "positions_angstrom": [[9.192, -12.88, 14.205], [-1.921, -6.434, 14.272], [5.526, -6.443, 14.254], [10.244, -17.761, 14.206], [2.818, -4.874, 14.267], [6.539, -11.32, 14.246], [-0.915, -1.567, 14.264], [2.821, -8.001, 14.264], [6.545, -14.436, 14.253], [11.957, -12.872, 14.449], [0.822, -6.431, 14.477], [4.54, -12.887, 14.432], [8.879, -15.402, 14.401], [1.44, -2.505, 14.459], [5.176, -8.947, 14.481], [-2.289, -3.92, 14.463], [1.457, -10.368, 14.476], [8.892, -10.374, 14.396], [11.148, -15.014, 13.318], [0.003, -8.581, 13.344], [7.425, -8.586, 13.319], [11.146, -10.743, 13.316], [-0.008, -4.292, 13.34], [3.719, -10.723, 13.333], [13.003, -12.868, 11.872], [1.856, -6.434, 11.888], [5.584, -12.878, 11.875], [8.349, -14.469, 11.856], [0.922, -1.601, 11.885], [4.648, -8.045, 11.886], [-2.792, -4.826, 11.873], [4.647, -4.83, 11.885], [8.357, -11.274, 11.851], [10.357, -12.876, 11.867], [-0.792, -6.436, 11.899], [6.65, -6.436, 11.888], [9.675, -16.763, 11.875], [2.248, -3.896, 11.9], [5.965, -10.34, 11.886], [-1.465, -2.536, 11.892], [2.252, -8.971, 11.897], [9.679, -8.982, 11.891], [11.145, -10.725, 10.599], [-0.001, -4.291, 10.613], [3.713, -10.725, 10.609], [11.149, -15.02, 10.6], [-0.002, -8.581, 10.614], [7.43, -8.583, 10.605], [9.289, -12.872, 9.332], [-1.859, -6.436, 9.332], [5.573, -6.436, 9.332], [10.219, -17.7, 9.332], [2.787, -4.828, 9.332], [6.503, -11.264, 9.332], [-0.929, -1.608, 9.332], [2.787, -8.044, 9.332], [6.503, -14.481, 9.332], [11.949, -12.872, 9.332], [0.801, -6.436, 9.332], [4.517, -12.872, 9.332], [8.889, -15.396, 9.332], [1.457, -2.524, 9.332], [5.173, -8.96, 9.332], [-2.259, -3.912, 9.332], [1.457, -10.348, 9.332], [8.889, -10.348, 9.332], [11.148, -15.017, 8.001], [-0.0, -8.581, 8.001], [7.432, -8.581, 8.001], [11.148, -10.727, 8.001], [0.001, -4.291, 8.001], [3.716, -10.727, 8.001], [12.989, -12.872, 6.938], [1.842, -6.436, 6.938], [5.557, -12.872, 6.938], [8.369, -14.496, 6.937], [0.937, -1.623, 6.937], [4.653, -8.059, 6.937], [-2.778, -4.812, 6.937], [4.653, -4.812, 6.937], [8.369, -11.248, 6.937], [10.355, -12.872, 6.653], [-0.793, -6.436, 6.653], [6.639, -6.436, 6.653], [9.686, -16.777, 6.653], [2.255, -3.905, 6.653], [5.971, -10.341, 6.653], [-1.462, -2.532, 6.656], [2.254, -8.968, 6.656], [9.686, -8.968, 6.656], [11.147, -10.726, 5.5], [-0.001, -4.29, 5.5], [3.715, -10.726, 5.5], [11.148, -15.017, 5.5], [0.0, -8.581, 5.5], [7.432, -8.581, 5.5], [10.988, -23.444, 17.117], [14.793, -21.404, 17.101], [14.968, -25.818, 17.476], [18.816, -23.764, 17.09], [19.06, -28.188, 17.104], [25.241, -27.208, 17.166], [10.68, -18.86, 17.406], [11.974, -15.538, 21.138], [12.451, -20.167, 21.126], [12.83, -24.654, 21.171], [17.031, -22.776, 21.085], [17.528, -27.339, 21.177], [21.833, -25.509, 20.66], [22.424, -30.127, 20.82], [10.485, -23.261, 24.77], [14.732, -21.422, 24.77], [15.262, -26.019, 24.77], [19.509, -24.18, 24.77], [20.04, -28.778, 24.77], [24.287, -26.939, 24.77], [9.954, -18.664, 24.77], [11.812, -15.446, 28.518], [12.343, -20.043, 28.518], [12.874, -24.64, 28.518], [17.12, -22.801, 28.518], [17.651, -27.398, 28.518], [21.898, -25.56, 28.518], [22.429, -30.157, 28.518]]}, "structure_relaxed_by_DFT": {"cell_angstrom": [[-3.716, -6.436, 0.0], [14.864, -12.872, 0.0], [0.0, 0.0, 34.018]], "elements": ["Ti", "Ti", "Ti", "Ti", "Ti", "Ti", "Ti", "Ti", "Ti", "Si", "Si", "Si", "Si", "Si", "Si", "Si", "Si", "Si", "Ti", "Ti", "Ti", "Ti", "Ti", "Ti", "Ti", "Ti", "Ti", "Ti", "Ti", "Ti", "Ti", "Ti", "Ti", "Si", "Si", "Si", "Si", "Si", "Si", "Si", "Si", "Si", "Ti", "Ti", "Ti", "Ti", "Ti", "Ti", "Ti", "Ti", "Ti", "Ti", "Ti", "Ti", "Ti", "Ti", "Ti", "Si", "Si", "Si", "Si", "Si", "Si", "Si", "Si", "Si", "Ti", "Ti", "Ti", "Ti", "Ti", "Ti", "Ti", "Ti", "Ti", "Ti", "Ti", "Ti", "Ti", "Ti", "Ti", "Si", "Si", "Si", "Si", "Si", "Si", "Si", "Si", "Si", "Ti", "Ti", "Ti", "Ti", "Ti", "Ti", "K", "K", "K", "K", "K", "K", "K", "K", "K", "K", "K", "K", "K", "K", "K", "K", "K", "K", "K", "K", "K", "K", "K", "K", "K", "K", "K", "K"], "positions_angstrom": [[9.242, -12.873, 14.177], [-1.9, -6.428, 14.233], [5.557, -6.433, 14.223], [10.226, -17.727, 14.183], [2.805, -4.847, 14.231], [6.523, -11.278, 14.218], [-0.923, -1.583, 14.226], [2.806, -8.012, 14.223], [6.526, -14.468, 14.219], [11.97, -12.866, 14.471], [0.822, -6.426, 14.483], [4.551, -12.879, 14.438], [8.87, -15.383, 14.401], [1.443, -2.502, 14.456], [5.172, -8.932, 14.5], [-2.296, -3.921, 14.482], [1.455, -10.367, 14.497], [8.894, -10.374, 14.38], [11.15, -15.004, 13.302], [0.008, -8.578, 13.313], [7.42, -8.582, 13.296], [11.157, -10.745, 13.293], [-0.016, -4.287, 13.312], [3.724, -10.714, 13.31], [13.019, -12.866, 11.847], [1.863, -6.432, 11.86], [5.59, -12.878, 11.846], [8.347, -14.465, 11.826], [0.921, -1.597, 11.852], [4.646, -8.036, 11.86], [-2.795, -4.828, 11.852], [4.642, -4.83, 11.863], [8.35, -11.282, 11.824], [10.372, -12.874, 11.846], [-0.782, -6.433, 11.878], [6.66, -6.431, 11.87], [9.675, -16.751, 11.853], [2.244, -3.886, 11.881], [5.963, -10.33, 11.862], [-1.47, -2.541, 11.868], [2.249, -8.975, 11.871], [9.672, -8.992, 11.874], [11.147, -10.725, 10.584], [0.001, -4.291, 10.597], [3.714, -10.724, 10.594], [11.151, -15.018, 10.586], [-0.001, -8.58, 10.598], [7.431, -8.579, 10.589], [9.289, -12.872, 9.332], [-1.859, -6.436, 9.332], [5.573, -6.436, 9.332], [10.219, -17.7, 9.332], [2.787, -4.828, 9.332], [6.503, -11.264, 9.332], [-0.929, -1.608, 9.332], [2.787, -8.044, 9.332], [6.503, -14.481, 9.332], [11.949, -12.872, 9.332], [0.801, -6.436, 9.332], [4.517, -12.872, 9.332], [8.889, -15.396, 9.332], [1.457, -2.524, 9.332], [5.173, -8.96, 9.332], [-2.259, -3.912, 9.332], [1.457, -10.348, 9.332], [8.889, -10.348, 9.332], [11.148, -15.017, 8.001], [-0.0, -8.581, 8.001], [7.432, -8.581, 8.001], [11.148, -10.727, 8.001], [0.001, -4.291, 8.001], [3.716, -10.727, 8.001], [12.989, -12.872, 6.938], [1.842, -6.436, 6.938], [5.557, -12.872, 6.938], [8.369, -14.496, 6.937], [0.937, -1.623, 6.937], [4.653, -8.059, 6.937], [-2.778, -4.812, 6.937], [4.653, -4.812, 6.937], [8.369, -11.248, 6.937], [10.355, -12.872, 6.653], [-0.793, -6.436, 6.653], [6.639, -6.436, 6.653], [9.686, -16.777, 6.653], [2.255, -3.905, 6.653], [5.971, -10.341, 6.653], [-1.462, -2.532, 6.656], [2.254, -8.968, 6.656], [9.686, -8.968, 6.656], [11.147, -10.726, 5.5], [-0.001, -4.29, 5.5], [3.715, -10.726, 5.5], [11.148, -15.017, 5.5], [0.0, -8.581, 5.5], [7.432, -8.581, 5.5], [11.012, -23.483, 17.022], [14.805, -21.414, 17.01], [15.002, -25.823, 17.47], [18.783, -23.703, 17.003], [19.031, -28.087, 17.01], [25.325, -27.324, 17.124], [10.63, -18.879, 17.43], [11.985, -15.541, 21.118], [12.47, -20.14, 21.123], [12.824, -24.645, 21.143], [17.049, -22.787, 21.08], [17.566, -27.354, 21.17], [21.842, -25.503, 20.549], [22.448, -30.156, 20.836], [10.484, -23.262, 24.788], [14.731, -21.423, 24.788], [15.262, -26.02, 24.788], [19.509, -24.181, 24.788], [20.04, -28.778, 24.788], [24.286, -26.94, 24.788], [9.954, -18.664, 24.788], [11.811, -15.446, 28.537], [12.342, -20.044, 28.537], [12.873, -24.641, 28.537], [17.12, -22.802, 28.537], [17.651, -27.399, 28.537], [21.897, -25.56, 28.537], [22.428, -30.158, 28.537]]}, "work_of_adhesion_is_capped": "The calculated work to part is larger than the metal's own work of cohesion, so the work of adhesion is the latter. The work to part is the interface's, and a margin of under about 0.1 J/m² doesn't settle which would break first.", "notes_on_the_results": {"warnings": ["The first layer's atoms have moved sideways against one another by 0.8 Å in rms, so that layer has turned or rearranged under the rest of the film, and the results are for that structure. In PET-MAD this placing takes 0.78 J/m² to part, against a median of 0.78 for all 16."]}, "run_times": ["search of a film's placings with PET-MAD (124 atoms): 88 s on 16 vCPUs (AMD EPYC).", "r²SCAN+rVV10 relaxation of a slab, 5 runs (28 to 124 atoms): 29 to 430 s each on 16 vCPUs (AMD EPYC, Intel Xeon)."]}